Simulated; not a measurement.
{"formula": "Ti2Pd3", "space_group": "Cmcm", "property": "lattice thermal conductivity", "of": {"temperature_K": 300}, "method": {"name": "the phonons' Boltzmann equation with three-phonon, four-phonon and isotope scattering but none by electrons, and wave-like tunnelling between branches, on forces from r²SCAN", "program": "The DFT code, phono3py 4.13 and FourPhonon 1.3, with our own scripts for the force constants", "known_error": "In our test on six metals, against the lattice's part in published calculations that have the electrons' scattering, three came within 15% and three were about 2 to 4 times too high, and four carbides and nitrides that we checked for their high values were 4 to 9 times too high."}, "notes": ["The conductivity is a mean over directions, for the perfect lattice as it is at 0 K, whether or not that survives to this temperature.", "The force constants were fitted to the forces in 128 randomly displaced supercells, without the long-range forces of Born charges, which need a gap.", "In r²SCAN the crystal has no gap, or one of under 0.1 eV. Heat that electrons carry, which is most of a good metal's, is left out, and so is their scattering of phonons. In our test, InAs, InSb and black phosphorus, whose calculated gaps are under 0.1 eV, came within 13% of their measured conductivities. Cu, TiC and θ-TaN came within 15% of the lattice's part in published calculations that have that scattering, but W was 4 times as high. Al was about 2 to 3.5 times as high as published even without it. TiN, HfN, TaC and NbC, which were checked for their high values, were 4 to 9 times as high as published lattice parts.", "The strongest bonds set the cubic forces' share, which says little of a loosely held atom.", "The carriers' medians are weighted by the heat that each mode carries, and that of the free path needn't be the product of the other two. These medians follow whichever modes still carry the heat, so more scattering can raise them.", "Branches are counted from the lowest at each wavevector.", "The phonons' mesh has 1,014 wavevectors, and a listed mode's share of the heat is that of all its equivalent wavevectors together. The modes nearest Γ also stand for the longer waves that the mesh misses, so their shares, and those of the lowest frequencies, depend on the mesh.", "Tunnelling between branches is in the conductivity, and is left out of the shares of the heat and of the medians. Tunnelling isn't calculated again for any figure in grains, with one isotope or without four-phonon scattering.", "The grains' walls are taken to scatter every phonon.", "The heat capacity and the diffusivity too are the vibrations' alone.", "The supercells' electrons are smeared by 0.2 eV, which weakens any anomaly that comes from the Fermi surface.", "Wavevectors q are in the reciprocal axes of the conventional cell."], "structure": {"cell": {"a": 14.291, "b": 4.69, "c": 4.599}, "sites": [["Ti", "8g", 0.1079, 0.2303, 0.25], ["Pd", "4c", 0, 0.7039, 0.25], ["Pd", "8g", 0.1946, 0.719, 0.25]], "relaxed_in": "r²SCAN", "starting_structure": "a measured one from the Crystallography Open Database"}, "values": {"conductivity_W_per_m_K": 2.5, "conductivity_by_axis_W_per_m_K": {"a": 2.3, "b": 2.4, "c": 2.9}, "isotopically_pure_conductivity_W_per_m_K": 2.6, "conductivity_in_100_nm_grains_W_per_m_K": 2.2, "lattice_thermal_diffusivity_mm2_per_s": 0.99, "isochoric_heat_capacity_MJ_per_m3_K": 2.55, "heat_carriers": {"median_free_path_nm": 7.0, "median_speed_km_per_s": 1.9, "median_lifetime_ps": 3.8, "percent_of_heat_capacity_that_carries_half_the_heat": 2.4}, "frequency_below_which_heat_is_carried_cm-1": {"50%": 58, "90%": 208}, "percent_of_heat_by_frequency_cm-1": {"0 to 25": 11, "25 to 50": 31, "50 to 75": 19, "75 to 100": 10, "100 to 125": 4, "125 to 150": 5, "150 to 175": 4, "175 to 200": 4, "200 to 225": 5, "225 to 250": 4, "over 250": 2}, "percent_of_heat_by_branch": {"1": 19, "2": 21, "3": 18, "4": 3, "5": 3, "6": 3, "7 to 30": 32}, "modes_that_carry_the_most_heat": [{"branch": 3, "at": "q = (1/3, 0, 0)", "equivalent_wavevectors": 2, "frequency_cm-1": 40, "speed_km_per_s": 4.9, "lifetime_ps": 18, "percent_of_heat": 2.4}, {"branch": 3, "at": "q = (1/3, 1/13, 0)", "equivalent_wavevectors": 4, "frequency_cm-1": 48, "speed_km_per_s": 4.7, "lifetime_ps": 12, "percent_of_heat": 2.1}, {"branch": 3, "at": "q = (0, 1/13, 0)", "equivalent_wavevectors": 2, "frequency_cm-1": 29, "speed_km_per_s": 5.1, "lifetime_ps": 22, "percent_of_heat": 2.1}, {"branch": 3, "at": "q = (0, 1/13, 1/13)", "equivalent_wavevectors": 4, "frequency_cm-1": 36, "speed_km_per_s": 4.3, "lifetime_ps": 15, "percent_of_heat": 1.8}, {"branch": 3, "at": "q = (1/3, 0, 1/13)", "equivalent_wavevectors": 4, "frequency_cm-1": 47, "speed_km_per_s": 4.4, "lifetime_ps": 10, "percent_of_heat": 1.7}, {"branch": 3, "at": "q = (0, 0, 1/13)", "equivalent_wavevectors": 2, "frequency_cm-1": 30, "speed_km_per_s": 5.1, "lifetime_ps": 14, "percent_of_heat": 1.4}, {"branch": 2, "at": "q = (0, 1/13, 0)", "equivalent_wavevectors": 2, "frequency_cm-1": 12, "speed_km_per_s": 2.3, "lifetime_ps": 68, "percent_of_heat": 1.2}, {"branch": 2, "at": "q = (1/3, 0, 0)", "equivalent_wavevectors": 2, "frequency_cm-1": 18, "speed_km_per_s": 2.4, "lifetime_ps": 37, "percent_of_heat": 1.2}], "heat_capacity_weighted_anharmonic_linewidth_percent_of_frequency": 2.2, "cubic_forces_at_classical_thermal_displacements_percent_of_harmonic": 18, "four_phonon_percent_of_heat_carrying_phonons_scattering": 11, "tunnelling_percent_of_conductivity": 10}, "ground_state": {"method": "r²SCAN", "program": "dft", "energy_above_hull_meV_per_atom": 0, "magnetic_order": "none"}, "notes_on_the_results": {"notes": ["The conductivity would be 13% higher without four-phonon scattering, and 2% lower in the relaxation-time approximation.", "Our own correction for the longest sound waves, which phono3py's mesh samples poorly, gives 9% of the conductivity.", "A separate calculation of its harmonic spectrum, by frozen waves, found no imaginary mode at its own wavevectors."]}, "run_times": {"this_property": ["Drawing of randomly displaced supercells: 2 s on 4 vCPUs (AMD EPYC).", "r²SCAN single point, 132 runs: from 17 s (30 atoms, 36 k-points) to 1.8 min (50 atoms, 4×4×4 k-mesh) on 16 vCPUs, summing to 91 min.", "phono3py and FourPhonon, phonon Boltzmann transport with three-phonon scattering and randomly sampled four-phonon processes, after a fit of force constants to given forces (10 atoms, 1,014 three-phonon q-points): 4.3 min on 16 vCPUs (AMD EPYC).", "Together these used 25 vCPU-hours."]}}